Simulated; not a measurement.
{"formula": "PdAsS", "space_group": "P2_13", "property": "core-level shift in X-ray photoemission", "of": {"line": "As 3d", "reference": "arsenic, in space group 166"}, "method": {"name": "r²SCAN without spin–orbit coupling, with a core electron lifted to the Fermi level on one atom in a supercell of 24 atoms, and the valence electrons relaxed (ΔSCF). Our own script subtracts the reference crystal's result", "program": "VASP 6.6.1", "known_error": "In our tests on 43 lines of metals it missed the measured shifts by 0.3 eV on average, and Pd's and Pt's in intermetallics were about 0.6 too high."}, "notes": ["A positive shift is a higher binding energy than the reference's. The initial-state part is from the level's depth in the ground state, and the screening part is positive where the hole is screened less well than in the reference. Satellites, vibrations and surfaces are left out.", "The level's depth is from the crystal's own cell, and the screening part from two runs of the supercell with the same settings, with the hole and without. There the hole's atom is a species of its own, and the others may have softer PAW files.", "The reference was calculated at its measured structure."], "caution": "Some of these results are doubtful; see the notes after them.", "structure": {"cell": {"a": 5.992}, "sites": [["Pd", "4a", 0.249, 0.249, 0.249], ["As", "4a", 0.6382, 0.6382, 0.6382], ["S", "4a", 0.8563, 0.8563, 0.8563]], "relaxed_in": "r²SCAN", "starting_structure": "a measured one from the Crystallography Open Database"}, "values": {"binding_energy_from_the_fermi_level_eV": 41.3, "binding_energy_shift_eV": -0.4, "initial_state_part_eV": -0.16, "screening_part_eV": -0.23, "counted_from": "the Fermi level", "reference_counted_from": "the Fermi level"}, "ground_state": {"method": "r²SCAN", "program": "our DFT code", "energy_above_hull_meV_per_atom": 0, "magnetic_order": "none"}, "notes_on_the_results": {"notes": ["In the supercell of the reference, arsenic, the hole raises the Fermi level by 0.2 eV, so these energies may all be too low by up to that much."]}, "run_times": {"this_property": ["VASP, r²SCAN ground state with its core levels, 2 runs: 33 s (2 atoms, 5,488 k-points) and 79 s (12 atoms, 432 k-points) on 16 vCPUs (AMD EPYC).", "VASP, r²SCAN ΔSCF core-level binding energy from a ground state and a core-hole run, 2 runs: 2.6 min (32 atoms, 28 k-points) and 2.9 min (24 atoms, 4×4×4 k-mesh) on 16 vCPUs (AMD EPYC).", "Together these used 2.0 vCPU-hours.", "Its runs, timed or not, include those on its reference."]}}